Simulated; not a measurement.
{"formula": "LiCuCoF6", "space_group": "P4_2nm", "property": "relaxed structure and formation energy", "method": {"name": "r²SCAN+U (U = 3 eV on Cu and 2.3 eV on Co)", "program": "dft", "known_error": "On oxides, oxysalts and halides of mono- and divalent Cu in our tests, each left out of the fit of its elements' energies, it missed measured formation enthalpies by 0.02 eV per atom on average. Its competing phases and elements may have used any of our builds. Put on one zero, their energies agreed within 0.13 meV per atom in nine of ten, but about one magnetic run in fifty ended in another state."}, "notes": ["A learned potential took the relaxation's first steps, and DFT finished it. No distortion of lower symmetry was looked for, except any that an order of spins or orbitals brings, so the crystal may be unstable against one.", "The hull is built from a list of measured and predicted phases of these elements, in the same method. Most of those were relaxed by a learned potential and then loosely by DFT, which in a few left the potential's cell as it was.", "The energies of the metals with a U, and of O₂, F₂ and Cl₂, each have a shift that is fitted to measured formation enthalpies.", "In our tests on fluorides of Cr and Co, the method favoured the metal's higher valence by about 0.2 eV per metal atom, which bears on the energy above the hull.", "A label such as F1 counts that element's sites, in the structure's order.", "The formation energy is relative to bcc Li, Cu's fitted energy, Co's fitted energy and F₂'s fitted energy.", "Our list of phases has no other structure of this formula, so none was compared.", "The relaxed crystal is itself among the listed phases, one from the Materials Project.", "In our tests on five chlorides and bromides, the gap in r²SCAN with a U was up to 1.5 eV too narrow. We have tested no fluoride, whose gap may be several eV too narrow.", "r²SCAN+U can choose the wrong magnetic order, or give one to a crystal that really has none.", "Where Cu is beyond divalent, the gap and the moments can be false: r²SCAN with a U gave both to LaCuO₃, whose films are paramagnetic metals (Wang et al., arXiv:2504.07369, 2025)."], "caution": "Some of these results are doubtful; see the notes after them.", "values": {"formation_energy_eV_per_atom": -2.298, "energy_above_hull_meV_per_atom": 7, "band_gap_eV": 1.72, "gap_is_direct": false, "least_direct_gap_eV": 1.76, "density_g_per_cm3": 4.21, "volume_Å3_per_atom": 10.66, "magnetic_order": "antiferromagnetic", "kind_of_order_is_decided_in_this_method": true, "net_moment_μB_per_formula_unit": 0.0, "dimensions_of_bonding": 3, "is_polar": true, "nearest_neighbours_Å": {"Co–F": 1.85, "Cu–F": 1.9, "Li–F": 1.93}, "neighbours": {"Li": "6 F (2 at 1.93 and 4 at 2.07 Å) [LiF₆ octahedron, angles 78 to 100°]", "Cu": "6 F (2 at 1.90 and 4 at 2.07 Å) [CuF₆ octahedron, angles 76 to 101°]", "Co": "6 F (2 at 1.85, 2 at 1.93 and 2 at 1.99 Å) [CoF₆ octahedron, angles 82 to 98°]", "F1": "1 Co at 1.93 Å, 1 Li at 1.93 Å and 1 Cu at 2.07 Å", "F2": "1 Cu at 1.90 Å, 1 Co at 1.99 Å and 1 Li at 2.07 Å", "F3": "1 Co at 1.85 Å, 1 Li at 2.07 Å and 1 Cu at 2.07 Å"}, "shortest_distances_of_other_pairs_Å": {"Cu–Co": 3.09, "Li–Co": 3.12, "Li–Cu": 3.13}, "lowest_mixture_of_other_formulas": [{"formula": "LiCoF4", "space_group": "P2_1/c", "share_of_atoms": 0.667, "formation_energy_eV_per_atom": -2.517, "structure_is_from": "OQMD"}, {"formula": "CuF2", "space_group": "P2_1/c", "share_of_atoms": 0.333, "formation_energy_eV_per_atom": -1.878, "structure_is_from": "the Materials Project"}], "energy_above_that_mixture_meV_per_atom": 7}, "structure": {"cell": {"a": 4.533, "c": 9.339}, "sites": [["Li", "2a", 0, 0, 0], ["Cu", "2a", 0, 0, 0.3354], ["Co", "2a", 0, 0, 0.6662], ["F", "4c", 0.1989, 0.1989, 0.5107], ["F", "4c", 0.2031, 0.2031, 0.8278], ["F", "4c", 0.2116, 0.2116, 0.1676]], "relaxed_in": "r²SCAN+U (U = 3 eV on Cu and 2.3 eV on Co)", "before_relaxation": {"source": "a calculated one from the Materials Project", "space_group": "P4_2nm", "cell": {"a": 4.613, "c": 9.464}, "sites": [["Li", "2a", 0, 0, 0], ["Cu", "2a", 0, 0, 0.333], ["Co", "2a", 0, 0, 0.6653], ["F", "4c", 0.1967, 0.1967, 0.5099], ["F", "4c", 0.2053, 0.2053, 0.8252], ["F", "4c", 0.214, 0.214, 0.1685]]}}, "notes_on_the_results": {"notes": ["Through its 6 F, Li shares edges with 1 Cu and 1 Co, and corners with 4 Cu and 4 Co. Through its 6 F, Cu shares edges with 1 Li and 1 Co, and corners with 4 Li and 4 Co. Through its 6 F, Co shares edges with 1 Li and 1 Cu, and corners with 4 Li and 4 Cu.", "Occupations of the d shells' natural orbitals, out of 1 for each spin, with U = 2.3 eV on Co and 3 eV on Cu: Cu, majority 1.00, 0.99 × 4 and minority 1.00 × 3, 0.99, 0.19; Co, majority 1.00 × 3, 0.99 × 2 and minority 1.00, 0.30, 0.18, 0.12 × 2.", "The electrons with a U may settle in several states, and this is the lowest that a search found in this cell.", "The band gap is indirect, from R to a point near k = (0.39, 0.39, 0.5). The least direct gap lies at R. Here k is in the reciprocal axes of the conventional cell."]}, "run_times": {"relaxation_and_ground_state": ["The learned potential PET-OMat, first guess at the structure, which DFT may not use (18 atoms): 10 s on 4 vCPUs (AMD EPYC).", "r²SCAN+U single point, 22 runs: from 15 s (18 atoms, 36 k-points, light settings) to 80 s (18 atoms, 192 k-points, spin-polarised) on 4 vCPUs (Intel Xeon), summing to 12 min.", "r²SCAN+U single point, 3 runs (spin-polarised): from 17 s (18 atoms, 192 k-points) to 22 s (36 atoms, 32 k-points, light settings) on 16 vCPUs, summing to 58 s.", "r²SCAN+U search for the lowest filling of the orbitals, 2 runs (18 atoms, 16 k-points, spin-polarised, light settings): 32 s to 1.9 min each on 4 vCPUs (Intel Xeon).", "r²SCAN+U relaxation, 3 runs (18 atoms, 75 k-points, spin-polarised, 6 steps): 20 to 25 s each on 16 vCPUs (Intel Xeon), summing to 66 s.", "r²SCAN+U single point with band energies, 2 runs (18 atoms, 192 k-points, spin-polarised): 31 s (bands at 40 k-points) and 41 s (bands at 89 k-points) on 16 vCPUs (Intel Xeon).", "Together these used 1.8 vCPU-hours."]}}